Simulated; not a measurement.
{"formula": "HgCdTe2", "space_group": "R3m", "property": "lattice thermal conductivity", "of": {"temperature_K": 600}, "method": {"name": "the phonons' Boltzmann equation with three-phonon, four-phonon and isotope scattering, and wave-like tunnelling between branches, on forces from r²SCAN+rVV10", "program": "The DFT code, phono3py 4.13 and FourPhonon 1.3, with our own scripts for the force constants", "known_error": "In our tests near 300 K, some in PBEsol, crystals that were too anharmonic for this method or had imaginary modes came out at 0.3 to 4 times the measured value."}, "notes": ["Hg and Cd are ordered here on sites with like surroundings, over which a real sample may mix them at random. The conductivity is the ordered model's. Scattering by disorder is left out, so the disordered alloy's may be several times lower, above all where it mixes unlike masses.", "Wavevectors q are in the reciprocal axes of the conventional cell.", "The values leave out spin–orbit coupling.", "The remaining notes are on the crystal's structure and ground state.", "With spin–orbit coupling a gap in r²SCAN+rVV10 is usually too narrow, so it needn't be nearer the real one than the gap without."], "caution": "Some of these results are doubtful; see the notes after them.", "structure": {"cell": {"a": 4.615, "c": 22.558}, "sites": [["Hg", "3a", 0, 0, 0], ["Cd", "3a", 0, 0, 0.4997], ["Te", "3a", 0, 0, 0.1255], ["Te", "3a", 0, 0, 0.6249]], "relaxed_in": "r²SCAN+rVV10", "starting_structure": "a calculated one from the Materials Project"}, "values": {"conductivity_W_per_m_K": null}, "ground_state": {"method": "r²SCAN+rVV10", "program": "dft", "energy_above_hull_meV_per_atom": 4, "magnetic_order": "none"}, "notes_on_the_results": {"notes": ["The conductivity isn't settled, since in displacements as large as thermal motion's at 600 K the cubic forces are 37.1% of the harmonic ones, and we trust force constants of the lattice at rest only up to 30%. The fitted force constants give no imaginary phonon.", "Its phonons' widths are on average 16.0% of their frequencies, counting none as over 100%, where we trust this perturbation theory only up to 8%. Without four-phonon scattering, whose calculated rates are unsure once they are so high, the mean width would be 6.5%. The solution itself came to 0.47 W/(m K), as a mean over directions. That and the figures below may be far off, and count as no values. In our tests, crystals that were too anharmonic mostly came out at 0.4 to 0.9 times their measured conductivities, but CuI at 4 times. The force constants were fitted to the forces in 150 randomly displaced supercells, without the long-range forces of Born charges, for which the crystal's gap in r²SCAN+rVV10 is too narrow.", "By direction, the solution came to 0.49 W/(m K) in the plane of a and b, and 0.42 along c.", "The heat capacity is 1.19 MJ/(m³ K). In displacements as large as classical thermal motion's, the cubic forces are 37% of the harmonic ones. The strongest bonds set that figure, which says little of a loosely held atom. Over all the modes, most of which carry little heat, the phonons' widths are on average 16.0% of their frequencies, and would be 6.5% without four-phonon scattering. Four-phonon collisions make 56% of the scattering of those that carry the heat.", "Half of the heat is carried by phonons below 24 cm⁻¹, and nine tenths below 70, in a spectrum that reaches 157. Half is carried by free paths of over 4.9 nm, in modes that hold 1.3% of the heat capacity. Half is carried by phonons that are faster than 1.4 km/s, and half by those that live longer than 3.4 ps. These medians follow whichever modes still carry the heat, so more scattering can raise them.", "By frequency, in steps of 10 cm⁻¹ from zero, the shares of the heat are 24, 22, 10, 17, 6, 7, 5, 5 and 3%, with 3% above 90. By branch, counted from the lowest at each wavevector, the first 6 carry 22, 23, 12, 11, 26 and 4%, and the other 6 together 2%.", "These are the 8 modes with the largest shares of the heat on this mesh of 3,249 wavevectors, each with its number of equivalent wavevectors, its frequency, speed and lifetime, and their joint share: branch 2 at q = (1/19, 0, 0), ×6, 6 cm⁻¹, 1.4 km/s, 130 ps, 6.8%; branch 1 at q = (1/19, 0, 0), ×6, 5 cm⁻¹, 1.4 km/s, 120 ps, 6.6%; branch 2 at q = (0, 1/19, 1/3), ×6, 10 cm⁻¹, 1.6 km/s, 40 ps, 2.5%; branch 1 at q = (1/19, 0, 1/3), ×6, 9 cm⁻¹, 1.5 km/s, 39 ps, 2.1%; branch 3 at q = (0, 0, 1/3), ×2, 15 cm⁻¹, 3.0 km/s, 19 ps, 1.9%; branch 1 at q = (0, 0, 1/3), ×2, 6 cm⁻¹, 1.2 km/s, 120 ps, 1.8%; branch 2 at q = (0, 0, 1/3), ×2, 6 cm⁻¹, 1.2 km/s, 120 ps, 1.8%; branch 1 at q = (0, 1/19, 1/3), ×6, 7 cm⁻¹, 0.99 km/s, 66 ps, 1.6%. The modes nearest Γ also stand for the longer waves that the mesh misses, so their shares, and those of the lowest frequencies, depend on the mesh. The four-phonon rates are sampled at random, so the lifetime and share of a mode that is scattered mostly that way can be far off.", "It would be 183% higher without four-phonon scattering, the same with one isotope of each element, and 1% lower by relaxation times, which treat every collision as resisting the flow. The rise without four-phonon scattering is more than those collisions' share suggests, partly since it rests on modes with little other scattering, which are sampled coarsely. Tunnelling between modes gives 24% of it, or 0.11 W/(m K), which is left out of the shares of the heat above. Tunnelling isn't calculated again for any figure in grains, with one isotope or without four-phonon scattering. Our own correction for the longest sound waves, which phono3py's mesh samples poorly, gives 9% of the conductivity. In grains of 100 nm, whose walls scatter every phonon, it is 0.39 W/(m K), or 83% as much.", "At 600 K its phonons are strongly damped. Heat then also shifts their frequencies, which is left out, and can change the value by a third or more.", "A separate calculation of its harmonic spectrum, by frozen waves, found no imaginary mode at its own wavevectors.", "The remaining notes are on the crystal's structure and ground state.", "In r²SCAN+rVV10, a gap as narrow as this crystal's is often half the real one, or less."]}, "run_times": {"this_property": ["Drawing of randomly displaced supercells: 1 s on 4 vCPUs (AMD EPYC).", "r²SCAN+rVV10 single point, 154 runs: from 6 s (16 atoms, 3×3×3 k-mesh) to 1.9 min (32 atoms, 60 k-points) on 16 vCPUs, summing to 49 min.", "phono3py and FourPhonon, phonon Boltzmann transport with three-phonon scattering and randomly sampled four-phonon processes, after a fit of force constants to given forces (4 atoms, 3,249 three-phonon q-points): 2.6 min on 16 vCPUs (AMD EPYC).", "Together these used 14 vCPU-hours."]}}